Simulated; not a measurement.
{"formula": "Ba8As5F", "space_group": "I-4", "property": "band gap", "method": {"name": "HSE06, without phonons or spin–orbit coupling, but for the values that name the coupling", "program": "dft", "known_error": "In our tests on 150 semiconductors to which it gave 1 to 4 eV, HSE06 missed the measured gap by 0.3 eV on average, and was up to about 1 eV too narrow in ionic ones."}, "notes": ["In our tests on 16 gaps under 4 eV, HSE06 with the coupling was 0.2 eV narrower than measured on average, and it can be 1 eV narrower in an ionic crystal."], "values": {"band_gap_eV": 1.48, "gap_type": "direct", "valence_top_at": "Γ", "conduction_bottom_at": "Γ", "least_direct_gap_eV": 1.48, "band_gap_with_spin_orbit_eV": 1.42}, "structure": {"cell": {"a": 9.773, "c": 9.941}, "sites": [["Ba", "8g", 0.0672, 0.1889, 0.3039], ["Ba", "8g", 0.0714, 0.3142, 0.9306], ["As", "2a", 0, 0, 0], ["As", "8g", 0.1263, 0.2475, 0.621], ["F", "2c", 0, 0.5, 0.25]], "relaxed_in": "r²SCAN+rVV10", "starting_structure": "a calculated one from the Alexandria database"}, "ground_state": {"method": "r²SCAN+rVV10", "program": "dft", "energy_above_hull_meV_per_atom": 36, "band_gap_eV": 1.15, "magnetic_order": "none"}, "notes_on_the_results": {"notes": ["The gap with spin–orbit coupling is HSE06's, less the 0.06 eV that the coupling takes from the gap in r²SCAN on this structure."]}, "run_times": {"this_property": ["HSE06 single point with band energies (14 atoms, 32 k-points, bands at 1 k-point): 70 s on 16 vCPUs (AMD EPYC).", "r²SCAN single point, 2 runs (14 atoms): 15 s (3×3×3 k-mesh) and 28 s (96 k-points) on 4 vCPUs (AMD EPYC).", "r²SCAN single point with band energies (14 atoms, 3×3×3 k-mesh, bands at 34 k-points): 16 s on 16 vCPUs (AMD EPYC).", "r²SCAN single point with band energies (14 atoms, 3×3×3 k-mesh, bands at 3 k-points): 16 s on 4 vCPUs (AMD EPYC).", "r²SCAN+SOC single point with band energies (14 atoms, 3×3×3 k-mesh, with a search for the band edges over many further k-points): 68 s on 16 vCPUs (AMD EPYC).", "Together these used 45 vCPU-minutes.", "Of these, the runs added for a study of the band edges with spin–orbit coupling (methods run: r²SCAN, r²SCAN+SOC) used 26 vCPU-minutes.", "A calculation may also rest on runs that weren't added for it."]}}